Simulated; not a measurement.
{"material": "amorphous Ge₁₀Se₆₂Te₂₈", "family": "selector and phase-change alloys", "design": {"base": "Se", "second": "Ge", "second_percent": 10, "third": "Te", "third_percent": 28, "fourth": null, "fourth_percent": 0}, "nominal_atomic_percent": {"Ge": 10.0, "Se": 62.0, "Te": 28.0}, "method": "One cell of this glass, which learned potentials quenched from the melt and DFT then relaxed. One cell's values scatter about the glass's. The melts were cooled under a load, which was chosen to bring six trial glasses near their measured densities. So fast a quench leaves more disorder than a real glass has, and the composition may really crystallise or unmix. VASP then calculated the cells in r²SCAN+rVV10 at one k-point, without spin. A cell counts as relaxed if no force is over 0.15 eV/Å. A learned potential proposes how the ions follow a strain or a field, and directions in which it slides are pinned. That can leave one cell's modulus a fifth too high. The moduli are Voigt's averages, an upper bound. Neighbours are counted within 0.4 Å of the sum of their covalent radii but not across four-membered rings, and their means are over the atoms. The mean bond length averages each kind of bond's median. The formation energy is from the elements' crystals and molecules, whose runs had their own cutoff and k-meshes, with no correction. The electrons' responses are plain r²SCAN's. The spectrum is of independent electrons on a finer mesh, with the empty bands raised by HSE06's shift. Tauc's line is fitted where α is 100,000 to 400,000 per cm. The index is at 1550 nm, from that spectrum alone. The index leaves out the defects' absorption, below the Tauc gap or under 0.25 eV in r²SCAN. A nearly gapless cell's index can be a fifth from the others'.", "check_against_measurements": {"summary": "Against measurements on chalcogenide films and glasses, this method's mean error, and its root-mean-square error in a change, were: density 3% low and 4% (32 cases, and 1 with no value); Young's modulus 14% low and 20% (32 cases); index 7% high and 11% (18 cases); dielectric constant κ 4% high and 24% (8 cases, and 2 with no value); Tauc gap 22% low and 29% (27 cases). Over amorphous materials of all sorts, they were 1% high and 2% for 50 bond lengths, and 1% high and 13% for 53 coordination numbers. Between like materials the Tauc gap did no better than predicting no change. There were too few cases to judge dielectric constant κ. No formation energy or thermal conductivity was compared.", "properties": {"density": {"bar": "met", "least_change_taken_as_resolved": "10%"}, "Young's modulus": {"bar": "missed, with an error in a change of 20%, against a bar of 13% and 44% for predicting no change", "least_change_taken_as_resolved": "22%"}, "refractive index": {"bar": "missed, with an error in a change of 11%, against a bar of 3.5% and 22% for predicting no change", "least_change_taken_as_resolved": "13%"}, "mean bond length": {"bar": "missed, with an error in a change of 2.7% among films, against a bar of 2% and 22% for predicting no change", "least_change_taken_as_resolved": "4%"}, "mean coordination number": {"bar": "missed, with an error in a change of 13% (15% among films), against a bar of 10% and 69% for predicting no change", "least_change_taken_as_resolved": "17%"}}, "failed": {"Tauc gap, between like materials": "an error in a change of 29%, against a bar of 9% and 24% for predicting no change"}}, "atoms_in_the_cell": {"Ge": 10, "Se": 62, "Te": 28}, "density_g_per_cm3": 4.713, "mean_coordination": 2.32, "mean_bond_length_angstrom": 2.501, "formation_energy_ev_per_atom": 0.009, "refractive_index": 3.347, "tauc_gap_ev": 0.919, "hse06_gap_between_levels_at_gamma_ev": 0.555, "failures": ["It gave no response to a field. Its gap in r²SCAN is under 0.25 eV, which is too narrow for a finite field.", "It gave no elastic constants. The learned potential, which proposes the ions' moves, kept sliding into other minima."], "structure_from_the_learned_potential": {"cubic_cell_side_angstrom": 14.793, "positions_angstrom": {"Ge": [[1.864, 2.796, 10.383], [7.003, 2.268, 2.558], [8.067, 1.806, 8.963], [8.143, 0.391, 5.654], [12.696, 6.13, 6.693], [13.644, 9.978, 1.484], [5.198, 5.446, 2.504], [2.348, 1.143, 7.099], [12.984, 12.982, 1.891], [10.434, 6.795, 4.292]], "Se": [[6.557, 7.418, 2.704], [7.561, 3.428, 0.597], [8.154, 11.848, 0.586], [14.416, 2.232, 9.867], [4.626, 0.408, 0.396], [4.712, 10.479, 0.662], [3.96, 6.473, 5.779], [1.68, 5.128, 10.899], [14.027, 11.856, 0.058], [10.254, 0.164, 6.758], [5.291, 8.385, 14.691], [12.537, 8.497, 6.445], [2.502, 0.19, 1.427], [12.926, 14.218, 8.661], [12.59, 11.11, 3.301], [8.86, 9.177, 10.835], [2.954, 6.218, 2.69], [3.186, 4.257, 5.558], [9.998, 8.899, 8.816], [5.288, 4.634, 0.27], [10.689, 5.122, 5.951], [5.995, 3.849, 4.058], [7.912, 6.384, 12.841], [0.229, 2.078, 6.556], [12.315, 8.16, 0.715], [9.529, 12.061, 4.15], [1.436, 11.977, 4.201], [7.412, 1.453, 12.526], [12.532, 7.869, 4.022], [0.098, 8.37, 12.399], [3.522, 2.547, 8.659], [8.942, 1.621, 3.76], [11.021, 14.15, 1.185], [0.893, 8.883, 2.039], [1.863, 13.913, 8.258], [3.569, 0.713, 5.092], [13.724, 2.853, 12.053], [6.582, 1.412, 7.138], [14.348, 14.54, 3.062], [1.252, 10.2, 7.956], [13.251, 5.366, 8.785], [7.918, 0.085, 10.659], [9.524, 5.871, 2.325], [10.233, 2.124, 8.041], [14.476, 5.658, 5.141], [3.372, 13.003, 12.694], [4.465, 11.964, 6.898], [5.085, 7.254, 11.138], [1.642, 3.684, 0.127], [3.871, 12.302, 3.751], [12.691, 4.277, 0.353], [9.901, 5.305, 13.409], [7.478, 3.752, 10.171], [9.107, 8.571, 5.166], [10.242, 12.484, 14.507], [8.634, 11.551, 11.139], [11.011, 0.222, 12.079], [5.399, 9.823, 6.219], [11.377, 6.696, 12.189], [2.732, 1.77, 12.322], [6.106, 0.082, 2.148], [12.828, 1.511, 3.375]], "Te": [[7.55, 5.454, 8.225], [12.515, 8.386, 9.512], [2.635, 2.137, 3.05], [4.8, 10.033, 3.396], [1.038, 4.558, 7.01], [5.325, 11.899, 9.298], [14.591, 3.33, 1.91], [7.29, 12.75, 5.279], [2.108, 9.681, 12.18], [0.675, 7.741, 8.725], [14.59, 13.618, 6.8], [4.985, 6.478, 8.425], [9.679, 1.697, 13.763], [7.961, 8.664, 14.116], [10.996, 3.754, 2.172], [12.826, 10.944, 10.571], [8.113, 12.211, 8.727], [3.126, 9.092, 9.326], [6.844, 7.3, 5.291], [2.841, 6.01, 0.106], [13.231, 0.655, 13.192], [11.52, 12.092, 8.422], [4.033, 5.087, 11.917], [4.103, 14.738, 11.03], [1.193, 9.523, 4.511], [1.195, 12.209, 11.516], [8.759, 10.256, 2.53], [11.06, 8.931, 13.395]]}}, "structure_relaxed_by_dft": {"cubic_cell_side_angstrom": 14.797, "positions_angstrom": {"Ge": [[2.328, 2.545, 10.521], [7.041, 2.27, 2.416], [8.062, 1.972, 8.989], [8.263, 0.663, 5.615], [12.954, 6.02, 6.766], [13.487, 9.884, 1.754], [5.166, 5.418, 2.45], [2.528, 0.907, 7.078], [12.951, 12.956, 1.99], [10.676, 6.533, 4.356]], "Se": [[6.497, 7.455, 2.573], [7.56, 3.448, 0.474], [8.104, 12.027, 0.709], [0.151, 1.654, 10.243], [4.507, 0.355, 0.45], [4.729, 10.49, 0.788], [4.046, 6.446, 5.694], [1.897, 4.915, 10.871], [13.864, 11.648, 0.194], [10.36, 0.313, 6.729], [5.314, 8.537, 14.531], [12.607, 8.38, 6.512], [2.38, 0.233, 1.571], [13.111, 14.22, 8.555], [12.62, 11.169, 3.565], [8.518, 9.394, 10.651], [2.931, 6.125, 2.768], [3.521, 4.154, 5.694], [9.628, 9.139, 8.602], [5.116, 4.653, 0.21], [10.956, 4.926, 6.099], [6.125, 3.868, 3.963], [7.98, 6.612, 12.725], [0.444, 1.887, 6.443], [11.866, 8.243, 1.153], [9.45, 12.134, 4.415], [1.457, 11.933, 4.168], [7.207, 1.643, 12.539], [12.788, 7.535, 3.962], [14.62, 8.203, 12.079], [3.75, 2.28, 8.635], [9.031, 1.602, 3.569], [11.066, 14.181, 1.142], [0.787, 8.786, 2.17], [2.05, 13.71, 8.296], [3.879, 0.612, 5.129], [13.797, 2.86, 11.931], [6.752, 1.86, 6.986], [14.35, 14.514, 3.09], [0.659, 9.666, 8.075], [13.566, 5.35, 8.909], [7.523, 0.271, 10.622], [9.593, 5.666, 2.463], [10.35, 2.063, 8.29], [14.725, 5.541, 5.217], [2.514, 13.095, 12.918], [4.336, 11.774, 6.667], [5.019, 7.612, 11.047], [1.236, 4.206, 14.104], [3.777, 12.152, 3.452], [13.075, 4.785, 0.767], [9.912, 5.548, 13.469], [7.545, 3.965, 10.176], [9.315, 8.355, 5.099], [10.193, 12.493, 14.527], [8.314, 11.756, 10.922], [10.986, 0.237, 12.05], [5.557, 9.794, 5.828], [11.512, 6.908, 12.401], [3.574, 1.835, 12.422], [6.046, 0.107, 2.171], [12.913, 1.665, 3.111]], "Te": [[7.687, 5.812, 8.38], [12.023, 8.473, 9.316], [2.599, 2.056, 3.314], [4.433, 9.671, 3.351], [1.265, 4.263, 7.067], [5.482, 11.466, 8.91], [14.766, 2.895, 1.306], [7.218, 13.053, 5.357], [1.516, 9.898, 12.157], [1.068, 7.171, 9.007], [0.013, 13.176, 6.893], [5.103, 6.757, 8.327], [9.567, 1.727, 13.671], [7.989, 8.871, 14.046], [11.103, 3.636, 1.97], [12.459, 10.837, 10.706], [7.999, 12.563, 8.398], [2.862, 9.326, 9.372], [7.069, 7.13, 5.11], [2.784, 6.065, 0.087], [12.949, 1.023, 13.487], [11.369, 12.402, 8.667], [4.209, 5.446, 11.95], [4.195, 14.329, 11.48], [1.129, 9.475, 4.622], [0.486, 12.418, 11.429], [8.652, 10.469, 2.659], [11.158, 9.13, 13.621]]}}, "run_times": ["melt and quench on a learned NEP in LAMMPS, and an anneal on PET-MAD-S 1.6, 6 runs (100 atoms): 1,159 to 1,226 s each on 4 vCPUs (AMD EPYC).", "r²SCAN+rVV10 relaxation in VASP, 6 runs (100 atoms): 661 to 3,558 s each on 16 vCPUs (AMD EPYC, Intel Xeon).", "r²SCAN response to a field in VASP, with no result, 3 runs: 93 to 183 s each on 16 vCPUs (AMD EPYC, Intel Xeon).", "r²SCAN+rVV10 elastic constants in VASP, with no result, 2 runs: 361 to 1,654 s each on 16 vCPUs (AMD EPYC).", "HSE06 levels in VASP, 4 runs (100 atoms): 167 to 298 s each on 16 vCPUs (AMD EPYC, Intel Xeon).", "r²SCAN optical spectrum in VASP, 4 runs (100 atoms): 429 to 989 s each on 16 vCPUs (AMD EPYC, Intel Xeon).", "r²SCAN response to a field in VASP (100 atoms): 2,417 s on 16 vCPUs (AMD EPYC).", "r²SCAN+rVV10 force constants in VASP (100 atoms): 762 s on 16 vCPUs (AMD EPYC).", "r²SCAN+rVV10 elastic constants in VASP, 4 runs (100 atoms): 1,343 to 1,571 s each on 16 vCPUs (AMD EPYC, Intel Xeon)."]}